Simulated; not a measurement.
{"material": "amorphous SiO₂/largely crystalline HfO₂ with an oxide layer of 75% U and 25% Te", "family": "dipole layers between amorphous silica and largely crystalline hafnia", "design": {"dopant": "Te", "codopant": "U", "share": 75}, "added_cations_1e14_per_cm2": {"Te": 1.81, "U": 5.44}, "method": "Learned potentials made this structure. NEP89 quenched the two films, and PET-MAD relaxed them, and then, with every mass set to 25 u, melted the middle of the stack at 5000 K, held it at 3200 K for 4.5 ps, cooled it to 1400 K in 9 ps and then to 100 K, and relaxed it. r²SCAN at 500 eV (PAW, Γ point, dipole correction) then relaxed it for up to 12 steps, towards 0.12 eV/Å. Atoms tagged 0 stayed where the potentials put them, and those tagged 2 moved as one body. The undoped stacks' and crystalline oxides' values were calculated beforehand in the DFT code, with the same PAW files. A threshold shift is the vacuum step of a blank, which is the same stack with a layer of HfO₂, less this stack's.", "check_against_measurements": "This method missed its check: for six elements, differences between mean shifts were 0.32 V off, where 0.25 was allowed and predicting no change gives 0.44. That supports a large change's direction, and not its size. The other quantities are unchecked. No measured shift was compared for Te. No measured shift was compared for U.", "limits": "There is no silicon channel, gate metal or fixed charge, and the layer was put at the interface by hand. The potentials have no explicit long-range electrostatics. PET-MAD's energies favour large dipoles more than r²SCAN's do, so it probably exaggerates differences between layers. The slab's free faces can set its gap. The melt's height is fixed by an assumed volume for each oxide, which the added thickness mostly repeats.", "note": "This is one small glass. Its step scatters from glass to glass by 0.6 to 1.2 V, depending on the layer, so only the mean of many is a prediction. A state's shares are as the DFT code divides it among the atoms, and another division would give other shares.", "zero_of_the_shifts": "The blank only adds HfO₂ to HfO₂, which should shift nothing, yet its vacuum step lies 0.26 ± 0.05 V from that of the stack with no layer, for an unknown cause. So the zero of these shifts is unsure by about that much, and those from the blank were mostly more negative than the measured ones.", "threshold_shift_of_all_cells_V": {"mean": -0.305, "standard_error": 0.071, "cells": 121, "mean_from_the_stack_with_no_layer": -0.029}, "r2SCAN": {"vacuum_step_hafnia_less_silica_eV": -1.275, "slab_gap_eV": 1.277, "highest_filled_state_shares": {"Si": 0.03, "O": 0.96, "Hf": 0.0, "U": 0.01, "Te": 0.0}, "lowest_empty_state_shares": {"Si": 0.0, "O": 0.09, "Hf": 0.0, "U": 0.91, "Te": 0.0}, "threshold_shift_V": -0.331, "largest_force_left_eV_per_angstrom": 0.052, "dopants": {"Te": {"effective_coordination_number": 3.2, "oxygen_bond_angstrom": 1.911, "share_of_its_oxygens_on_Si": 0.43, "share_of_its_oxygens_on_Hf": 0.71}, "U": {"effective_coordination_number": 4.56, "oxygen_bond_angstrom": 2.02, "share_of_its_oxygens_on_Si": 0.31, "share_of_its_oxygens_on_Hf": 0.46}}, "Si_O_Si_bridges": 41, "oxygens_on_one_Si": 15, "O_O_bonds": 0}, "structure_from_the_learned_potentials": {"cell_angstrom": [10.5, 10.5, 31.0], "elements": "Si Si O O Si O O Si O Si Si Si O O O O Si Si O O O O Si O O O O O Si O Si O O O O O Si O Si O Si O O O O O O O O O Si O Si Si Si Si O Si O O O O O Si Si O O O O O O Si O Hf O Hf O O O O O O O O O Hf O Hf Hf O O O O O O Hf Hf O Hf Hf O O O O O O Hf Hf O Hf Hf Hf O O Hf O Hf O O Hf O Hf O O Hf Hf O Hf O O O O O O Hf O O O O Hf O Hf O O O O U O Te U O O O O O O O U U U U O O Te O O O O O O O O O O", "tags": "011000010001101000101101010110100101011010111000000101110001111011010101222121111121211212211212111121122221112122212222222212112221112211221111111111111111111111111111111111", "positions_angstrom": [[4.136, 7.156, 6.648], [5.891, 0.994, 16.228], [5.3, 2.601, 10.779], [8.192, 3.64, 8.966], [0.783, 10.255, 6.3], [3.46, 0.611, 9.332], [5.888, 6.121, 8.866], [4.045, 8.116, 12.222], [10.328, 5.417, 8.244], [1.398, 2.364, 6.793], [1.23, 7.497, 6.219], [9.598, 4.475, 15.935], [0.013, 6.919, 12.631], [1.045, 3.868, 6.369], [2.765, 2.892, 10.412], [9.166, 0.664, 9.165], [3.33, 0.616, 7.724], [4.938, 7.411, 9.263], [7.049, 9.298, 13.864], [4.761, 0.127, 7.185], [7.731, 2.994, 11.48], [2.506, 3.685, 15.434], [5.347, 4.935, 7.844], [4.655, 9.545, 12.622], [4.253, 4.158, 8.753], [0.85, 8.224, 14.486], [7.31, 9.97, 7.4], [0.82, 6.393, 10.461], [9.666, 6.755, 11.14], [4.71, 5.647, 6.528], [8.744, 3.771, 10.491], [0.608, 2.029, 8.174], [0.932, 1.259, 5.664], [1.037, 0.807, 10.397], [3.703, 7.352, 8.206], [9.957, 2.948, 16.439], [5.804, 9.42, 7.469], [6.296, 4.808, 17.363], [1.65, 4.429, 14.296], [8.168, 1.87, 7.019], [10.409, 1.599, 9.542], [9.794, 10.191, 6.896], [8.47, 7.217, 14.757], [2.688, 0.898, 12.132], [1.626, 0.479, 14.89], [0.265, 6.257, 5.775], [1.03, 7.616, 7.848], [5.348, 8.243, 6.401], [2.071, 10.156, 7.318], [5.714, 8.797, 8.972], [7.937, 3.423, 7.392], [10.081, 2.824, 10.54], [8.584, 0.428, 7.643], [2.612, 1.282, 10.537], [4.173, 3.704, 10.345], [1.443, 7.232, 13.333], [6.418, 3.913, 7.216], [10.377, 4.962, 6.682], [2.784, 7.264, 5.791], [4.423, 7.557, 10.759], [9.434, 10.417, 15.801], [8.988, 5.23, 11.065], [8.43, 7.634, 11.896], [0.256, 6.779, 9.013], [5.815, 10.232, 13.527], [1.872, 9.226, 18.588], [2.973, 2.084, 7.095], [9.423, 7.5, 9.622], [0.846, 8.879, 5.448], [2.217, 5.868, 13.759], [8.918, 4.305, 6.437], [6.344, 2.417, 12.021], [3.579, 0.207, 25.488], [10.199, 7.205, 24.024], [6.065, 1.956, 23.724], [8.568, 9.051, 21.34], [6.062, 5.455, 23.731], [4.862, 7.211, 22.013], [4.742, 0.173, 21.908], [7.575, 3.362, 20.88], [0.176, 4.835, 14.802], [4.857, 7.286, 17.955], [0.813, 8.953, 23.732], [1.223, 3.656, 18.658], [0.811, 5.456, 23.737], [0.694, 4.734, 20.14], [7.605, 0.525, 20.901], [2.286, 1.956, 25.116], [6.374, 3.678, 15.479], [8.827, 3.704, 25.493], [8.788, 1.961, 23.528], [6.454, 0.127, 17.495], [6.354, 5.452, 20.468], [3.541, 1.962, 23.532], [6.884, 8.712, 20.418], [10.198, 3.705, 24.021], [4.015, 1.928, 21.269], [4.306, 4.873, 11.499], [4.167, 5.476, 21.134], [8.194, 5.345, 21.443], [6.063, 8.954, 23.729], [1.87, 9.356, 21.212], [5.933, 3.336, 13.322], [3.539, 8.953, 23.535], [3.577, 3.705, 25.49], [8.785, 5.454, 23.536], [2.285, 5.454, 25.121], [6.278, 3.732, 19.328], [5.184, 0.23, 14.978], [9.621, 7.023, 18.426], [2.284, 8.954, 25.119], [3.805, 8.806, 21.298], [8.827, 0.208, 25.483], [8.826, 7.205, 25.494], [7.534, 8.954, 25.117], [8.142, 4.377, 15.232], [10.202, 0.206, 24.016], [6.386, 3.704, 25.542], [3.536, 5.454, 23.534], [7.536, 1.956, 25.113], [3.576, 7.204, 25.489], [4.951, 0.206, 24.018], [6.388, 0.207, 25.542], [1.136, 3.704, 25.548], [8.914, 1.942, 21.372], [7.534, 5.454, 25.119], [7.635, 7.389, 18.053], [2.783, 7.359, 18.242], [1.138, 0.206, 25.542], [1.136, 7.207, 25.552], [6.386, 7.206, 25.545], [10.006, 0.143, 21.887], [10.004, 9.966, 12.767], [3.368, 7.141, 20.124], [4.948, 3.705, 24.017], [8.788, 8.951, 23.534], [5.327, 5.219, 14.721], [2.296, 4.819, 21.192], [0.814, 1.957, 23.729], [4.948, 7.203, 24.018], [5.45, 1.856, 19.803], [6.132, 10.362, 19.554], [9.157, 7.158, 21.812], [4.335, 9.67, 19.595], [9.746, 8.975, 19.668], [2.759, 8.389, 16.402], [1.168, 9.558, 16.253], [4.795, 3.657, 21.944], [6.291, 6.772, 16.919], [2.977, 3.513, 17.518], [0.01, 8.198, 17.031], [5.131, 2.412, 16.593], [9.8, 1.954, 13.66], [4.288, 4.143, 19.388], [10.023, 1.607, 19.759], [7.845, 2.493, 18.185], [9.584, 5.55, 17.105], [9.048, 8.541, 13.674], [8.927, 1.298, 17.104], [0.892, 0.006, 19.897], [0.859, 1.361, 13.034], [6.358, 0.931, 12.573], [9.218, 5.469, 19.776], [5.672, 5.46, 12.858], [1.581, 3.312, 13.102], [2.849, 1.718, 17.653], [1.022, 6.482, 19.064], [2.256, 1.491, 20.505], [4.726, 7.068, 13.244], [2.95, 5.42, 17.378], [0.324, 0.516, 17.727], [7.254, 1.709, 15.589], [9.95, 3.866, 21.784], [2.45, 8.118, 12.42]]}, "structure_after_r2SCAN": {"cell_angstrom": [10.5, 10.5, 31.0], "elements": "Si Si O O Si O O Si O Si Si Si O O O O Si Si O O O O Si O O O O O Si O Si O O O O O Si O Si O Si O O O O O O O O O Si O Si Si Si Si O Si O O O O O Si Si O O O O O O Si O Hf O Hf O O O O O O O O O Hf O Hf Hf O O O O O O Hf Hf O Hf Hf O O O O O O Hf Hf O Hf Hf Hf O O Hf O Hf O O Hf O Hf O O Hf Hf O Hf O O O O O O Hf O O O O Hf O Hf O O O O U O Te U O O O O O O O U U U U O O Te O O O O O O O O O O", "tags": "011000010001101000101101010110100101011010111000000101110001111011010101222121111121211212211212111121122221112122212222222212112221112211221111111111111111111111111111111111", "positions_angstrom": [[4.136, 7.156, 6.648], [5.881, 0.795, 16.177], [5.324, 2.554, 10.699], [8.192, 3.64, 8.966], [0.783, 10.255, 6.3], [3.46, 0.611, 9.332], [5.888, 6.121, 8.866], [4.027, 7.986, 12.23], [10.328, 5.417, 8.244], [1.398, 2.364, 6.793], [1.23, 7.497, 6.219], [9.525, 4.235, 15.791], [-0.024, 6.792, 12.635], [1.045, 3.868, 6.369], [2.767, 2.854, 10.413], [9.166, 0.664, 9.165], [3.33, 0.616, 7.724], [4.938, 7.411, 9.263], [7.058, 9.239, 13.846], [4.761, 0.127, 7.185], [7.743, 2.9, 11.465], [2.47, 3.405, 15.275], [5.347, 4.935, 7.844], [4.648, 9.41, 12.599], [4.253, 4.158, 8.753], [0.84, 7.996, 14.505], [7.31, 9.97, 7.4], [0.816, 6.359, 10.454], [9.661, 6.689, 11.126], [4.71, 5.647, 6.528], [8.735, 3.726, 10.489], [0.608, 2.029, 8.174], [0.932, 1.259, 5.664], [1.031, 0.791, 10.403], [3.703, 7.352, 8.206], [9.817, 2.705, 16.343], [5.804, 9.42, 7.469], [6.306, 4.576, 17.251], [1.609, 4.203, 14.17], [8.168, 1.87, 7.019], [10.414, 1.592, 9.537], [9.794, 10.191, 6.896], [8.411, 7.116, 14.767], [2.724, 0.777, 12.1], [1.591, 0.222, 14.811], [0.265, 6.257, 5.775], [1.03, 7.616, 7.848], [5.348, 8.243, 6.401], [2.071, 10.156, 7.318], [5.714, 8.797, 8.972], [7.937, 3.423, 7.392], [10.088, 2.816, 10.524], [8.584, 0.428, 7.643], [2.617, 1.248, 10.542], [4.175, 3.653, 10.322], [1.428, 7.046, 13.314], [6.418, 3.913, 7.216], [10.377, 4.962, 6.682], [2.784, 7.264, 5.791], [4.414, 7.476, 10.757], [9.357, 10.166, 15.739], [8.95, 5.187, 11.063], [8.432, 7.585, 11.912], [0.256, 6.779, 9.013], [5.806, 10.135, 13.456], [1.766, 8.892, 18.49], [2.973, 2.084, 7.095], [9.42, 7.479, 9.634], [0.846, 8.879, 5.448], [2.178, 5.659, 13.698], [8.918, 4.305, 6.437], [6.34, 2.306, 11.951], [3.544, -0.135, 25.353], [10.164, 6.863, 23.889], [6.03, 1.614, 23.589], [8.47, 8.72, 21.232], [6.028, 5.113, 23.596], [4.833, 6.866, 21.874], [4.716, -0.162, 21.75], [7.508, 3.029, 20.761], [0.136, 4.574, 14.693], [4.822, 6.908, 17.925], [0.779, 8.611, 23.597], [1.193, 3.31, 18.517], [0.776, 5.114, 23.603], [0.633, 4.392, 20.0], [7.544, 0.204, 20.795], [2.251, 1.614, 24.981], [6.341, 3.467, 15.386], [8.792, 3.362, 25.358], [8.753, 1.619, 23.394], [6.413, -0.126, 17.415], [6.302, 5.117, 20.352], [3.506, 1.62, 23.397], [6.769, 8.4, 20.35], [10.164, 3.363, 23.886], [3.939, 1.598, 21.176], [4.29, 4.784, 11.52], [4.101, 5.142, 21.009], [8.142, 5.016, 21.307], [6.029, 8.612, 23.594], [1.836, 9.04, 21.099], [5.895, 3.176, 13.265], [3.504, 8.611, 23.401], [3.542, 3.363, 25.356], [8.75, 5.112, 23.401], [2.25, 5.112, 24.986], [6.212, 3.415, 19.209], [5.143, 0.138, 14.89], [9.588, 6.734, 18.312], [2.25, 8.612, 24.984], [3.789, 8.458, 21.179], [8.792, -0.134, 25.348], [8.791, 6.863, 25.359], [7.499, 8.612, 24.982], [8.081, 4.198, 15.066], [10.167, -0.136, 23.881], [6.351, 3.362, 25.407], [3.501, 5.112, 23.399], [7.501, 1.614, 24.978], [3.541, 6.862, 25.354], [4.917, -0.136, 23.883], [6.354, -0.135, 25.407], [1.101, 3.362, 25.413], [8.832, 1.629, 21.258], [7.499, 5.112, 24.984], [7.589, 7.111, 18.008], [2.75, 7.022, 18.145], [1.104, -0.136, 25.407], [1.101, 6.865, 25.417], [6.351, 6.864, 25.41], [9.973, -0.187, 21.748], [10.074, 9.83, 12.738], [3.254, 6.819, 20.045], [4.913, 3.363, 23.882], [8.753, 8.609, 23.399], [5.222, 5.005, 14.68], [2.229, 4.471, 21.053], [0.779, 1.615, 23.594], [4.914, 6.861, 23.883], [5.354, 1.542, 19.69], [6.036, 10.066, 19.477], [9.09, 6.833, 21.647], [4.262, 9.313, 19.447], [9.673, 8.699, 19.569], [2.781, 8.136, 16.342], [1.2, 9.316, 16.237], [4.741, 3.321, 21.799], [6.26, 6.523, 16.856], [2.925, 3.222, 17.372], [-0.066, 7.986, 16.943], [5.146, 2.216, 16.593], [9.842, 1.764, 13.692], [4.237, 3.868, 19.223], [9.921, 1.267, 19.619], [7.792, 2.235, 18.105], [9.535, 5.312, 16.959], [9.03, 8.43, 13.692], [8.909, 1.027, 17.073], [0.816, -0.314, 19.86], [0.859, 1.137, 13.004], [6.34, 0.799, 12.453], [9.166, 5.145, 19.638], [5.64, 5.335, 12.853], [1.496, 3.118, 12.953], [2.805, 1.421, 17.461], [0.969, 6.153, 18.941], [2.161, 1.18, 20.432], [4.711, 6.938, 13.251], [2.842, 5.135, 17.232], [0.33, 0.312, 17.596], [7.255, 1.498, 15.545], [9.901, 3.519, 21.636], [2.435, 7.967, 12.44]]}, "run_times": ["melt and quench of 2 cells with the learned potential PET-MAD, 64 runs (174 atoms): 2,227 to 6,177 s each on 4 vCPUs (AMD EPYC, Intel Xeon).", "r²SCAN relaxation, 127 runs (174 atoms): 573 to 6,241 s each on 16 vCPUs (AMD EPYC, Intel Xeon).", "HSE06 single point, 4 runs (174 atoms): 844 to 1,177 s each on 16 vCPUs (AMD EPYC)."]}